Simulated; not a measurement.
{"formula": "YSb4Te7", "space_group": "P-3m1", "property": "relaxed structure and formation energy", "method": {"name": "r²SCAN+rVV10", "program": "dft", "known_error": "On layered crystals in our tests, it missed measured formation enthalpies by 0.08 eV per atom and volumes by 1.9% on average. Its competing phases and elements may have used any of our builds. Put on one zero, their energies agreed within 0.13 meV per atom in nine of ten, but about one magnetic run in fifty ended in another state."}, "notes": ["A learned potential took the relaxation's first steps, and DFT finished it. No distortion of lower symmetry was looked for, except any that an order of spins or orbitals brings, so the crystal may be unstable against one.", "The values with spin–orbit coupling rest on a further run, with no atom moved. All the others leave it out.", "The hull is built from a list of measured and predicted phases of these elements, in the same method. Most of those were relaxed by a learned potential and then loosely by DFT, which in a few left the potential's cell as it was.", "In our tests the cohesive energies of 22 transition metals missed by 0.4 eV per atom on average, and a compound carries its elements' errors in proportion.", "The states at the Fermi level are averaged over about 0.1 eV.", "A label such as Sb1 counts that element's sites, in the structure's order.", "The formation energy is relative to hcp Y (ferromagnetic in r²SCAN+rVV10, unlike the real metal; the moments lower that metal by about 40 meV per Y atom), rhombohedral Sb and trigonal Te.", "Our list of phases has no other structure of this formula, so none was compared."], "values": {"formation_energy_eV_per_atom": -0.375, "energy_above_hull_meV_per_atom": 74, "cohesive_energy_eV_per_atom": 3.13, "band_gap_eV": 0.0, "states_at_fermi_level_per_eV_per_atom": 0.36, "unenhanced_sommerfeld_coefficient_mJ_per_K2_per_mol_of_atoms": 0.85, "density_g_per_cm3": 6.19, "volume_Å3_per_atom": 32.83, "magnetic_order": "none", "formation_energy_with_spin_orbit_eV_per_atom": -0.373, "band_gap_with_spin_orbit_eV": 0.0, "states_at_fermi_level_with_spin_orbit_per_eV_per_atom": 0.34, "dimensions_of_bonding": 2, "is_polar": false, "nearest_neighbours_Å": {"Sb–Te": 2.95, "Y–Te": 3.08}, "neighbours": {"Y": "6 Te at 3.08 Å [YTe₆ octahedron]", "Sb1": "6 Te (3 at 2.95 and 3 at 3.39 Å)", "Sb2": "6 Te (3 at 3.01 and 3 at 3.16 Å) [SbTe₆ octahedron]", "Te1": "6 Sb at 3.16 Å", "Te2": "3 Sb at 2.95 Å", "Te3": "3 Sb at 3.01 Å", "Te4": "3 Y at 3.08 Å and 3 Sb at 3.39 Å"}, "lowest_mixture_of_other_formulas": [{"formula": "Sb2Te3", "space_group": "R-3m", "share_of_atoms": 0.556, "formation_energy_eV_per_atom": -0.128, "structure_is_from": "the Materials Project"}, {"formula": "Sb8Te9", "space_group": "R-3m", "share_of_atoms": 0.236, "formation_energy_eV_per_atom": -0.115}, {"formula": "Y2Te3", "space_group": "Fddd", "share_of_atoms": 0.208, "formation_energy_eV_per_atom": -1.685, "structure_is_from": "the Materials Project"}], "energy_above_that_mixture_meV_per_atom": 74}, "structure": {"cell": {"a": 4.345, "c": 24.103}, "sites": [["Y", "1a", 0, 0, 0], ["Sb", "2d", "1/3", "2/3", 0.1689], ["Sb", "2d", "1/3", "2/3", 0.4203], ["Te", "1b", 0, 0, 0.5], ["Te", "2c", 0, 0, 0.2332], ["Te", "2d", "1/3", "2/3", 0.649], ["Te", "2d", "1/3", "2/3", 0.9255]], "relaxed_in": "r²SCAN+rVV10", "before_relaxation": {"source": "a calculated one from the Open Quantum Materials Database", "space_group": "P-3m1", "cell": {"a": 4.378, "c": 24.711}, "sites": [["Y", "1a", 0, 0, 0], ["Sb", "2d", "1/3", "2/3", 0.1649], ["Sb", "2d", "1/3", "2/3", 0.4211], ["Te", "1b", 0, 0, 0.5], ["Te", "2c", 0, 0, 0.228], ["Te", "2d", "1/3", "2/3", 0.6468], ["Te", "2d", "1/3", "2/3", 0.9269]]}}, "notes_on_the_results": {"notes": ["Through its 6 Te, Y shares edges with 6 Y and 6 Sb, and corners with 6 Sb. Through its 6 Te, Sb1 shares edges with 3 Y and 6 Sb, and corners with 3 Y. Through its 6 Te, Sb2 shares edges with 9 Sb, and corners with 3 Sb (Sb–Te–Sb 180°).", "The strongest bonds, judged by their lengths, form layers, and the shortest contact between those is Te–Te at 3.79 Å.", "No lower state came from starting with parallel spins."]}, "run_times": {"relaxation_and_ground_state": ["The learned potential PET-MAD, first guess at the structure, which DFT may not use (12 atoms): 10 s on 4 vCPUs (AMD EPYC).", "r²SCAN+rVV10 single point, 2 runs (12 atoms): 9 s (144 k-points, light settings) and 10 s (27 k-points, spin-polarised) on 4 vCPUs (AMD EPYC).", "r²SCAN+rVV10 single point, 2 runs (12 atoms, 144 k-points, spin-polarised, light settings): 11 to 12 s each on 16 vCPUs.", "r²SCAN+rVV10 relaxation, 2 runs (12 atoms): 22 s (288 k-points, 7 steps) and 25 s (144 k-points, 9 steps) on 16 vCPUs (AMD EPYC).", "r²SCAN+rVV10 single point with band energies (12 atoms, 144 k-points, bands at 77 k-points): 17 s on 16 vCPUs (AMD EPYC).", "r²SCAN+rVV10 single point with density of states (12 atoms, 98 k-points, 784-point k-mesh for the density of states): 17 s on 16 vCPUs (AMD EPYC).", "r²SCAN+rVV10+SOC single point with density of states (12 atoms, 98 k-points, 784-point k-mesh for the density of states): 46 s on 16 vCPUs (AMD EPYC).", "Together these used 42 vCPU-minutes."]}}